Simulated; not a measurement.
{"formula": "K3Li2HgF8", "space_group": "P-3m1", "property": "magnetic ground state among collinear orders", "method": {"name": "r²SCAN", "program": "dft", "known_error": "On oxides and halides that come out as metals without a U in our tests, it told rightly whether a magnet has a net moment or is an antiferromagnet in 25 of 44, and gave moments to 32 of 38 that have no magnetic order. Its competing phases and elements may have used any of our builds. Put on one zero, their energies agreed within 0.13 meV per atom in nine of ten, but about one magnetic run in fifty ended in another state."}, "notes": ["The moments are spins alone, and a site's is that within a sphere whose radius is about 0.4 of its atom's shortest bond.", "A label such as F1 counts that element's sites, in the structure's order.", "The values with spin–orbit coupling rest on a further run, with no atom moved and the spins started along c. All the others leave it out.", "Without a U, r²SCAN can turn an insulating oxide or halide with moments into a metal.", "r²SCAN can give a metal moments that are too large, or that the real one lacks, and can choose the wrong order."], "caution": "Some of these results are doubtful; see the notes after them.", "structure": {"cell": {"a": 5.832, "c": 7.503}, "sites": [["K", "1a", 0, 0, 0], ["K", "2d", "1/3", "2/3", 0.3528], ["Li", "2d", "1/3", "2/3", 0.7973], ["Hg", "1b", 0, 0, 0.5], ["F", "2d", "1/3", "2/3", 0.0275], ["F", "6i", 0.1715, 0.8285, 0.6773]], "relaxed_in": "r²SCAN", "starting_structure": "a calculated one from the Alexandria database"}, "values": {"magnetic_order": "ferromagnetic", "kind_of_order_is_decided_in_this_method": true, "net_moment_μB_per_formula_unit": 1.0, "magnetisation_T": 0.053, "site_moments_μB": {"Hg": 0.24, "F1": 0.11, "F2": 0.09}, "spin_polarisation_at_fermi_level_percent": -100, "whole_band_gap_of_the_insulating_spin_eV": 4.79, "with_spin_orbit": {"sizes_of_spin_moments_μB": {"Hg": 0.24}, "net_spin_moment_μB_per_formula_unit": 0.97}, "without_it_on_the_same_k_points": {"sizes_of_spin_moments_μB": {"Hg": 0.24}, "net_spin_moment_μB_per_formula_unit": 1.0}, "list_of_orders": [{"order": "parallel spins", "energy_meV_per_magnetic_atom": 0}, {"order": "spins opposed in none of the Hg–Hg pairs at 5.83 Å and all at 7.50 Å", "energy_meV_per_magnetic_atom": 6.8}, {"order": "spins opposed in 1/3 of the Hg–Hg pairs at 5.83 Å and none at 7.50 Å", "energy_meV_per_magnetic_atom": 17.1}, {"order": "spins opposed in 2/3 of the Hg–Hg pairs at 5.83 Å and all at 7.50 Å", "energy_meV_per_magnetic_atom": 29}]}, "ground_state": {"method": "r²SCAN", "program": "dft", "energy_above_hull_meV_per_atom": 88}, "notes_on_the_results": {"notes": ["By their coarse meshes of k-points, the list's energies can be several meV off.", "The polarisation is averaged over about 0.1 eV, and is negative since it favours the minority spin.", "This is the lowest state found from eight collinear starts. The list's distances and energies, per Hg, are from rougher runs with fewer k-points, on the structure relaxed from parallel spins. With the full k-points, and relaxed only where that promised a gain, the best other state lies 6.9 meV per Hg higher. The list leaves out further states, from +33 up.", "The Hg ions lie on a symmetry axis and, by a rough count from the net moment, may have their d level partly filled. Uniform strains that split it led to no clearly lower state, but no run started from a Jahn–Teller distortion that alternates from ion to ion. So r²SCAN could have missed a gap that needs such a distortion, or an order of the orbitals or charges.", "The ground state's Fermi level lies less than 0.1 eV below a gap of about 4.4 eV, with 1 hole between them for every 14 atoms. It is a half-metal, with its gap in the majority spin."]}}